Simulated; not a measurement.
{"material": "amorphous Si₆₆Sr₂₁Ge₁₃ oxide", "family": "silicate glasses and oxynitrides", "design": {"base": "Si", "second": "Sr", "second_percent": 21, "third": "Ge", "third_percent": 13, "fourth": null, "fourth_percent": 0, "nitrogen": 0}, "nominal_atomic_percent": {"Ge": 4.66, "O": 64.16, "Si": 23.66, "Sr": 7.53}, "method": "The learned potential PET-MAD-S 1.6 cooled 6 melts of about 100 atoms (starting temperature 3600 to 4400 K) at 78 to 97 K/ps, with its pressure corrected to DFT's, to 45% of their starting temperature, and then to 300 K in a few ps. r²SCAN+rVV10 then relaxed each glass's atoms and volume at 0 K. Springs kept the hot anions from pairing. So fast a quench leaves more disorder than a real glass has, and the composition may really crystallise or unmix. VASP then calculated the cells in r²SCAN+rVV10 at one k-point, without spin. A cell counts as relaxed if no force is over 0.15 eV/Å. A learned potential proposes how the ions follow a strain or a field, and directions in which it slides are pinned. That can leave one cell's modulus a fifth too high. The moduli are Voigt's averages, an upper bound. Neighbours are counted within 1.32 times the cation's usual distance to its three nearest anions, and their means are over the cations. The mean bond length averages each kind of bond's median. The formation energy is from the elements' crystals and molecules, whose runs had their own cutoff and k-meshes, with no correction. The electrons' responses are plain r²SCAN's. The spectrum is of independent electrons on a finer mesh, with the empty bands raised by HSE06's shift. Tauc's line is fitted where α is 30,000 to 200,000 per cm, and no gap is given where it ends well below the cells' lowest transitions. The index is at 633 nm, from ε∞ in a finite field, with that spectrum's dispersion.", "check_against_measurements": {"summary": "Against measurements on dense films and bulk glasses of oxides and oxynitrides, this method's mean error, and its root-mean-square error in a change, were: density 1% low and 5% (45 cases); Young's modulus 18% low and 21% (29 cases); index 1% high and 3% (34 cases); dielectric constant κ 3% low and 37% (76 cases); Tauc gap 13% low and 23% (31 cases, and 1 with no value). Over amorphous materials of all sorts, they were 1% high and 2% for 50 bond lengths, and 1% high and 13% for 53 coordination numbers. No formation energy or thermal conductivity was compared.", "properties": {"density": {"bar": "met", "least_change_taken_as_resolved": "12%"}, "Young's modulus": {"bar": "missed, with an error in a change of 21% (23% among films), against a bar of 11% and 64% for predicting no change", "least_change_taken_as_resolved": "26%"}, "refractive index": {"bar": "missed, with an error in a change of 4.1% among films, against a bar of 3.5% and 19% for predicting no change", "least_change_taken_as_resolved": "7%"}, "dielectric constant κ": {"bar": "missed, with an error in a change of 37% (45% among films), against a bar of 15% and 90% for predicting no change", "least_change_taken_as_resolved": "57%"}, "Tauc gap": {"bar": "missed, with an error in a change of 23%, against a bar of 9% and 39% for predicting no change", "least_change_taken_as_resolved": "26%"}, "mean bond length": {"bar": "missed, with an error in a change of 2.7% among films, against a bar of 2% and 22% for predicting no change", "least_change_taken_as_resolved": "4%"}, "mean coordination number": {"bar": "missed, with an error in a change of 13% (15% among films), against a bar of 10% and 69% for predicting no change", "least_change_taken_as_resolved": "17%"}}}, "density_g_per_cm3": {"mean": 3.094, "standard_error": 0.021, "cells": 6}, "youngs_modulus_gpa": {"mean": 61.081, "standard_error": 3.831, "cells": 5}, "refractive_index": {"mean": 1.579, "standard_error": 0.006, "cells": 4}, "static_dielectric_constant": {"mean": 6.463, "standard_error": 0.188, "cells": 4}, "tauc_gap_ev": {"mean": 5.951, "standard_error": 0.124, "cells": 4}, "mean_coordination": {"mean": 4.575, "standard_error": 0.02, "cells": 6}, "mean_bond_length_angstrom": {"mean": 1.939, "standard_error": 0.006, "cells": 6}, "formation_energy_ev_per_atom": {"mean": -2.886, "standard_error": 0.012, "cells": 6}, "reuss_lower_bound_on_youngs_modulus_gpa": 52.939, "neighbours": {"Ge": {"O": {"number": 4.143, "median_distance_angstrom": 1.759}}, "O": {"Ge": {"number": 0.303, "median_distance_angstrom": 1.759}, "Si": {"number": 1.475, "median_distance_angstrom": 1.626}, "Sr": {"number": 0.778, "median_distance_angstrom": 2.604}}, "Si": {"O": {"number": 4.007, "median_distance_angstrom": 1.626}}, "Sr": {"O": {"number": 6.622, "median_distance_angstrom": 2.604}}}, "spectrum": {"note": "Near and below the gap it includes the defect states that so fast a quench leaves.", "photon_energy_ev": [5.0, 5.5, 6.0, 6.5, 7.0, 7.5, 8.0, 8.5, 9.0], "epsilon_2": [0.005, 0.021, 0.049, 0.087, 0.173, 0.331, 0.561, 0.825, 1.081]}, "notes_on_the_results": {"remarks": ["Cell 5 gave no elastic constants. They came out unstable, which this method's noise can cause.", "HSE06's highest filled and lowest empty levels at Γ, which may be a defect's, lie 5.01, 5.14, 4.77, 5.18 eV apart in the cells. It puts the six levels on each side of the gap 1.21 eV further apart, on average, than r²SCAN does.", "Tauc's line is fitted to the cells' mean r²SCAN spectrum of independent electrons, raised by that much, where α is 30,000 to 200,000 cm⁻¹. α first reaches 10,000 cm⁻¹ at 6.10 eV and 100,000 cm⁻¹ at 7.80 eV.", "The cells' own indices are 1.592, 1.572, 1.586, 1.565, and those cells' mean density is 3.100 g/cm³."]}, "run_times": ["melt and quench on the learned potential PET-MAD-S 1.6 (with VASP's single points, to correct its pressure), 6 runs (98 to 103 atoms): 8,218 to 15,006 s each on 4 vCPUs (AMD EPYC).", "r²SCAN+rVV10 relaxation in VASP, 6 runs (98 to 103 atoms): 919 to 4,804 s each on 16 vCPUs (AMD EPYC, Intel Xeon).", "r²SCAN response to a field in VASP, 4 runs (98 to 100 atoms): 1,554 to 2,592 s each on 16 vCPUs (AMD EPYC).", "r²SCAN+rVV10 force constants in VASP, 4 runs (98 to 100 atoms): 955 to 1,401 s each on 16 vCPUs (AMD EPYC, Intel Xeon).", "r²SCAN+rVV10 elastic constants in VASP, 5 runs (98 to 103 atoms): 1,344 to 2,752 s each on 16 vCPUs (AMD EPYC, Intel Xeon).", "HSE06 levels in VASP, 4 runs (98 to 100 atoms): 203 to 286 s each on 16 vCPUs (AMD EPYC, Intel Xeon).", "r²SCAN optical spectrum in VASP, 4 runs (98 to 100 atoms): 534 to 1,045 s each on 16 vCPUs (AMD EPYC, Intel Xeon).", "r²SCAN+rVV10 elastic constants in VASP, with no result: 1,736 s on 16 vCPUs (AMD EPYC)."]}